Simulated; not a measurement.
{"formula": "Hf2ZrB6", "space_group": "P6/mmm", "property": "electric field gradients and quadrupole couplings", "method": {"name": "r²SCAN", "program": "dft", "known_error": "In our tests on 74 crystals, 83 quadrupole couplings of various elements lay typically 10% from the measured ones, and within 25% four times in five, though small ones can be far off."}, "notes": ["The gradients are for atoms at rest. Vzz is the tensor's principal value of largest size. A coupling is the size of eQVzz/h, for the isotope's tabulated quadrupole moment Q (Stone, IAEA, INDC(NDS)-0833, 2021). A site's number counts its element's sites in the structure's order.", "Spin–orbit coupling is left out, which can move the gradients at and beside Hf. In our tests it moved some heavy elements' by next to nothing, and Bi's in Bi₂Se₃ by over half."], "caution": "Some of these results are doubtful; see the notes after them.", "structure": {"cell": {"a": 3.147, "c": 10.51}, "sites": [["Hf", "2e", 0, 0, 0.3348], ["Zr", "1a", 0, 0, 0], ["B", "2d", "1/3", "2/3", 0.5], ["B", "4h", "1/3", "2/3", 0.17]], "relaxed_in": "r²SCAN", "starting_structure": "a calculated one, made by putting other elements into a structure from the Materials Project or the Crystallography Open Database and relaxing it with the learned potential PET-OMat"}, "values": {"sites": {"Hf": {"Vzz_1e21_V_per_m2": 10.5, "asymmetry": 0.0, "isotope": "177Hf", "quadrupole_coupling_size_MHz": 852, "highest_NQR_line_MHz": 183}, "Zr": {"Vzz_1e21_V_per_m2": 4.17, "asymmetry": 0.0, "isotope": "91Zr", "quadrupole_coupling_size_MHz": 17.8, "highest_NQR_line_MHz": 5.33}, "B1": {"Vzz_1e21_V_per_m2": 0.03}, "B2": {"Vzz_1e21_V_per_m2": 0.09, "asymmetry": 0.0, "Vzz_axis": "along c", "isotope": "11B", "quadrupole_coupling_size_MHz": 0.091, "highest_NQR_line_MHz": 0.045}}}, "ground_state": {"method": "r²SCAN", "program": "dft", "energy_above_hull_meV_per_atom": 0, "magnetic_order": "none"}, "notes_on_the_results": {"notes": ["By Löwdin's projections, B1's p orbital along the axis of Vzz holds 0.92 electrons, and the two across it 0.84 each on average; B2's p orbital along the axis of Vzz holds 0.91 electrons, and the two across it 0.85 each on average. These counts move charge from anions to cations, so they compare only between sites with like neighbours, and to about 0.03 electron. In our tests an imbalance of under 0.2 electron followed the gradient poorly.", "At Hf and Zr, a coarser mesh of k-points may change the gradient by up to a quarter, or by 0.04 × 10²¹ V/m² where it is small.", "At B1 the asymmetry comes out as 0.00, with Vzz along c, and 11B's coupling and highest NQR line as 0.033 and 0.016 MHz. Only Vzz is given as a value, and it shows only that the gradient is near zero, since in a metal so small a one may be mostly the k-mesh's noise."]}, "run_times": {"this_property": ["r²SCAN single point with electric field gradients (9 atoms, 5,408 k-points): 11 s on 16 vCPUs (AMD EPYC).", "r²SCAN single point with electric field gradients (9 atoms, 2,400 k-points): 17 s on 4 vCPUs (AMD EPYC).", "r²SCAN single point (9 atoms, 1,280 k-points): 15 s on 4 vCPUs (AMD EPYC).", "Together these used 5.1 vCPU-minutes."]}}